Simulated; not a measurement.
{"formula": "Fe4Ir2GaSi", "space_group": "P-4m2", "property": "optical response and colour of a metal", "method": {"name": "r²SCAN", "program": "dft", "known_error": "In our tests on 21 metals, its reflectance near 633 nm missed the measured one by 4 percentage points in the median, but by 19 to 28 in copper, TiN and AuAl₂, and in an earlier test by 38 in VN."}, "notes": ["The spectrum is that of independent particles, without local fields or spin–orbit coupling. The free electrons' damping isn't calculated, but taken as 0.1 eV. The transitions between bands are smeared by 0.1 eV, and their lifetimes, which would smooth peaks and dips, are left out.", "A reflectance is a flat surface's at normal incidence, and the colour is that of its mirror reflection in daylight. They and ε are means over polarisations. The film is free-standing and has that mean ε, and the sunlight is AM1.5G. The sphere is far smaller than the wavelength, and a value for a range is a mean over photon energy. The dip is the lowest clear local minimum from 390 to 750 nm, and its place is only rough.", "These are the figures of the magnetic order that is given, and can change much with that order. The plasma energy and colour can be far off if the moments are false.", "The lowest plasmon is taken as the first energy at which ε₁ rises through zero with an ε₂ under 2, or under 5 if that zero is sharp. The strongest peak of energy loss can lie far higher. Over 8 eV ε₁ often grazes zero, so the plasmon can be many eV wide, and another zero could have counted. Its energy hasn't been tested against measurement.", "The remaining notes are on the crystal's structure and ground state.", "r²SCAN puts the magnetic metals Cr, Fe and Co too low in energy beside many of their compounds, so one that has been made can seem unstable, most of all where that element is among its competing phases.", "r²SCAN can give a metal moments that are too large, or that the real one lacks, and can choose the wrong order."], "structure": {"cell": {"a": 4.14, "c": 5.868}, "sites": [["Fe", "1a", 0, 0, 0], ["Fe", "1c", 0.5, 0.5, 0.5], ["Fe", "2g", 0, 0.5, 0.2544], ["Ir", "2g", 0, 0.5, 0.7396], ["Ga", "1b", 0.5, 0.5, 0], ["Si", "1d", 0, 0, 0.5]], "relaxed_in": "r²SCAN", "starting_structure": "a calculated one from the Open Quantum Materials Database"}, "values": {"unscreened_plasma_energy_of_free_electrons_eV": 5.12, "polarisation_of_plasmon_and_onset": "none, as they are those of the mean ε", "lowest_plasmon_eV": 20.79, "interband_onset_eV": null, "reflectance_percent": {"450 nm": 45, "550 nm": 60, "633 nm": 62, "650 nm": 61}, "permittivity_at_633_nm": {"ε1": -1.0, "ε2": 32}, "dip_in_reflectance": {"wavelength_nm": 420, "reflectance_percent": 41}, "interband_ε2": {"0.5 eV": 33, "0.75 eV": 18, "1 eV": 19, "1.25 eV": 19, "1.5 eV": 20, "2 eV": 31, "3 eV": 12, "5 eV": 10}, "plasmonic_quality_−ε1/ε2_at_633_nm": 0.03, "colour_CIELAB": {"L*": 82, "a*": -2, "b*": 14, "C*": 14}, "sunlight_absorbed_by_an_opaque_piece_percent": 42, "daylight_through_a_10_nm_film_percent": 21, "width_of_hyperbolic_range_eV": 0.0, "absorption_of_a_small_sphere_in_water_um2_per_um3": {"400 to 700 nm": 15, "700 to 1350 nm": 5.5}, "mean_interband_ε2_from_800_to_2500_nm": 20}, "ground_state": {"method": "r²SCAN", "program": "dft", "energy_above_hull_meV_per_atom": 22, "magnetic_order": "ferromagnetic"}, "notes_on_the_results": {"notes": ["The free electrons' plasma energy is 5.12 eV (5.1 across c and 5.2 along c). The mean ε₁ first rises through zero at 1.21 eV, but with an ε₂ of 21 that is too damped to count as a plasmon. The lowest zero that is sharp, or has little loss, is the plasmon at 20.79 eV.", "Up to 8 eV, the mean ε₂ of the transitions between bands has local peaks of 32 at 1.9 eV, 19 at 3.3 eV and 10 at 5.0 eV. It is already over 1 at 0.3 eV, the lowest energy that is looked at, so no onset is given. A clear window, in which it stays under 1 just above the plasmon, is looked for only where the plasmon lies under 5 eV.", "Between 0.5 and 5 eV, a small sphere of it in water absorbs with its most prominent peak at 2.76 eV, where its cross-section for each volume is 23 μm² per μm³ and ε is −0.05 + 12i for the polarisation that absorbs most. By 5 eV that cross-section has risen further, to 45. The sphere's plasmon needs ε₁ near −3.5 and a small ε₂.", "From 6.32 eV to 6.37 eV, ε₁ is negative for one polarisation and positive for another. But to count as hyperbolic it has to be larger in size than ε₂ in both, and no such range is 0.05 eV wide. Within that stretch it comes nearest at 6.34 eV, where ε is −0.06 + 6.1i across c and 0.08 + 5.8i along c."]}, "run_times": {"this_property": ["r²SCAN single point with independent-particle optics (8 atoms, 864 k-points, 63 empty bands, k·p interpolation between the k-points, spin-polarised): 26 min on 4 vCPUs (AMD EPYC)."]}}